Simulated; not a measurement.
{"formula": "HfZrTiNi2Pd2As4", "space_group": "Pm", "property": "band gap", "method": {"name": "HSE06, without phonons or spin–orbit coupling, but for the values that name the coupling", "program": "dft", "known_error": "In our tests HSE06 closed several narrow gaps, of up to 0.3 eV, and an optical one of 0.75 eV. A zero can also be false where the real crystal has a lower symmetry."}, "values": {"band_gap_eV": 0.0, "band_gap_with_spin_orbit_eV": 0.0}, "structure": {"cell": {"a": 6.445, "b": 3.823, "c": 7.367, "beta": 90.64}, "sites": [["Hf", "1a", 0, 0, 0], ["Zr", "1b", 0.0741, 0.5, 0.612], ["Ti", "1b", 0.564, 0.5, 0.486], ["Ni", "1a", 0.9203, 0, 0.3598], ["Ni", "1b", 0.1615, 0.5, 0.2495], ["Pd", "1a", 0.3844, 0, 0.7423], ["Pd", "1b", 0.6837, 0.5, 0.8789], ["As", "1a", 0.2993, 0, 0.3977], ["As", "1a", 0.7797, 0, 0.6605], ["As", "1b", 0.2896, 0.5, 0.9504], ["As", "1b", 0.7788, 0.5, 0.2063]], "relaxed_in": "r²SCAN", "starting_structure": "a calculated one from the Open Quantum Materials Database"}, "ground_state": {"method": "r²SCAN", "program": "dft", "energy_above_hull_meV_per_atom": 7, "band_gap_eV": 0.0, "band_gap_with_spin_orbit_eV": 0.0, "magnetic_order": "none"}, "notes_on_the_results": {"notes": ["The valence and conduction bands overlap, by at least 0.30 eV.", "When HSE06 is made self-consistent with spin–orbit coupling, any gap is still under 0.05 eV."]}, "run_times": {"this_property": ["HSE06 single point with band energies (11 atoms, 105 k-points, bands at 13 k-points): 7.6 min on 16 vCPUs (AMD EPYC).", "HSE06+SOC single point with band energies (11 atoms, 105 k-points, bands at 2 k-points): 17 min on 32 vCPUs (AMD EPYC).", "Together these used 11 vCPU-hours."]}}